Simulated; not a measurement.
{"series": "Crystals in Pm-3m with 1 Sr and 1 X in the primitive cell: Hall coefficients", "what_changes": "the element X, and at times its site or the structure's type", "about": "These values are gathered from the members' own records, and the series may have further members that aren't given here. A pair of members is compared in the methods that have both. The methods disagree on it if two put it in opposite orders, each by more than any stated margin, and it's otherwise too close to tell if one is within that margin. Signs are counted likewise. A percentage is null where the mean size is within the margin. Agreement between methods doesn't show that they're right.", "quantities": [{"quantity": "the mean weak-field Hall coefficient at 295 K, for equal mean free paths, in 1e-10 m³/C", "methods_and_checks": ["Plane-wave PAW DFT, on perfect crystals at zero pressure, some of which may really be disordered, or stable only at another pressure or temperature. The main method is r²SCAN. Every method takes the main one's 0 K lattice. The transport is semiclassical, and the scattering isn't calculated: all states are assumed to have equal paths. The mean is a third of the Hall tensor's trace, and is negative for electrons. Our Hall coefficients missed their lab check, which was fixed beforehand for equal paths. In 15 nonmagnetic compounds at room temperature, two of them silicides and none an aluminide, the main method's differed from the measured ones by a median 59%, with one sign wrong, and 5 of 14 elements' signs were wrong too. For equal times the compounds' differed by 57%, with no sign wrong. With the phonons' own scattering they differed by 39%, with no sign wrong, in the 14 that gave a value. Most of the measurements are of films or were read off figures, and three doubtful ones were left out. Other studies of three of our worst misses, which we looked for only afterwards, differ from those used by up to tenfold and lie nearer to ours, so these figures may overstate our errors up to twofold."], "members": [{"member": "SrMg (Pm-3m)", "r²SCAN": 1.07, "PBEsol": 1.27, "LAK": 0.981, "HSE06": 1.05, "r²SCAN with spin–orbit coupling": 1.06}, {"member": "SrCd (Pm-3m)", "note": "In r²SCAN its bands' parts of the mean Hall coefficient for equal paths nearly cancel, so unequal scattering could change even its sign.", "r²SCAN": 0.73, "PBEsol": 0.744, "LAK": 0.768, "HSE06": 0.784, "r²SCAN with spin–orbit coupling": 0.656}, {"member": "SrHg (Pm-3m)", "note": "In r²SCAN its bands' parts of the mean Hall coefficient for equal paths nearly cancel, so unequal scattering could change even its sign.", "r²SCAN": 0.485, "PBEsol": 0.573, "LAK": 0.457, "HSE06": 0.577, "r²SCAN with spin–orbit coupling": -0.471}, {"member": "SrTl (Pm-3m)", "note": "In r²SCAN its bands' parts of the mean Hall coefficient for equal paths nearly cancel, so unequal scattering could change even its sign.", "r²SCAN": 0.587, "PBEsol": -0.486, "LAK": 0.664, "HSE06": -0.057, "r²SCAN with spin–orbit coupling": 0.146}], "agreement": {"margin": 0.05, "all methods": {"on_each_member's_sign": {"agree": 2, "disagree": 2}, "on_each_pair's_order": {"agree": 5, "disagree": 1}}, "PBEsol against r²SCAN": {"on_each_member's_sign": {"agree": 3, "disagree": 1}, "on_each_pair's_order": {"agree": 5, "disagree": 1}, "mean_difference": -0.193, "mean_absolute_difference_as_percent_of_the_mean_size": 47.9, "mean_absolute_difference_in_changes_between_members_as_percent_of_their_mean_size": 205.1}, "LAK against r²SCAN": {"on_each_member's_sign": {"agree": 4, "disagree": 0}, "on_each_pair's_order": {"agree": 6, "disagree": 0}, "mean_difference": -0.0005, "mean_absolute_difference_as_percent_of_the_mean_size": 8.1, "mean_absolute_difference_in_changes_between_members_as_percent_of_their_mean_size": 29.7}, "HSE06 against r²SCAN": {"on_each_member's_sign": {"agree": 3, "disagree": 1}, "on_each_pair's_order": {"agree": 5, "disagree": 1}, "mean_difference": -0.13, "mean_absolute_difference_as_percent_of_the_mean_size": 28.2, "mean_absolute_difference_in_changes_between_members_as_percent_of_their_mean_size": 120.2}, "r²SCAN with spin–orbit coupling against r²SCAN": {"on_each_member's_sign": {"agree": 3, "disagree": 1}, "on_each_pair's_order": {"agree": 6, "disagree": 0}, "mean_difference": -0.37, "mean_absolute_difference_as_percent_of_the_mean_size": 51.6, "mean_absolute_difference_in_changes_between_members_as_percent_of_their_mean_size": 168.9}}}, {"quantity": "the mean weak-field Hall coefficient at 295 K, for equal relaxation times, in 1e-10 m³/C", "methods_and_checks": ["Plane-wave PAW DFT, on perfect crystals at zero pressure, some of which may really be disordered, or stable only at another pressure or temperature. The main method is r²SCAN. Every method takes the main one's 0 K lattice. The transport is semiclassical, and the scattering isn't calculated: all states are assumed to have equal times. The mean is a third of the Hall tensor's trace, and is negative for electrons. Our Hall coefficients missed their lab check, which was fixed beforehand for equal paths. In 15 nonmagnetic compounds at room temperature, two of them silicides and none an aluminide, the main method's differed from the measured ones by a median 59%, with one sign wrong, and 5 of 14 elements' signs were wrong too. For equal times the compounds' differed by 57%, with no sign wrong. With the phonons' own scattering they differed by 39%, with no sign wrong, in the 14 that gave a value. Most of the measurements are of films or were read off figures, and three doubtful ones were left out. Other studies of three of our worst misses, which we looked for only afterwards, differ from those used by up to tenfold and lie nearer to ours, so these figures may overstate our errors up to twofold."], "members": [{"member": "SrMg (Pm-3m)", "r²SCAN": 1.3, "PBEsol": 2.3, "LAK": 0.93, "HSE06": 1.21, "r²SCAN with spin–orbit coupling": 1.28}, {"member": "SrCd (Pm-3m)", "note": "In r²SCAN its bands' parts of the mean Hall coefficient for equal paths nearly cancel, so unequal scattering could change even its sign.", "r²SCAN": 0.409, "PBEsol": 0.875, "LAK": 0.477, "HSE06": 0.571, "r²SCAN with spin–orbit coupling": 0.346}, {"member": "SrHg (Pm-3m)", "note": "In r²SCAN its bands' parts of the mean Hall coefficient for equal paths nearly cancel, so unequal scattering could change even its sign.", "r²SCAN": 0.057, "PBEsol": 0.475, "LAK": 0.005, "HSE06": 0.251, "r²SCAN with spin–orbit coupling": 0.181}, {"member": "SrTl (Pm-3m)", "note": "In r²SCAN its bands' parts of the mean Hall coefficient for equal paths nearly cancel, so unequal scattering could change even its sign.", "r²SCAN": 1.08, "PBEsol": 0.274, "LAK": 0.965, "HSE06": 0.82, "r²SCAN with spin–orbit coupling": 0.106}], "agreement": {"margin": 0.05, "all methods": {"on_each_member's_sign": {"agree": 3, "disagree": 0, "too_close_to_tell": 1}, "on_each_pair's_order": {"agree": 3, "disagree": 2, "too_close_to_tell": 1}}, "PBEsol against r²SCAN": {"on_each_member's_sign": {"agree": 4, "disagree": 0}, "on_each_pair's_order": {"agree": 4, "disagree": 2}, "mean_difference": 0.269, "mean_absolute_difference_as_percent_of_the_mean_size": 94.5, "mean_absolute_difference_in_changes_between_members_as_percent_of_their_mean_size": 124.2}, "LAK against r²SCAN": {"on_each_member's_sign": {"agree": 3, "disagree": 0, "too_close_to_tell": 1}, "on_each_pair's_order": {"agree": 5, "disagree": 0, "too_close_to_tell": 1}, "mean_difference": -0.117, "mean_absolute_difference_as_percent_of_the_mean_size": 21.3, "mean_absolute_difference_in_changes_between_members_as_percent_of_their_mean_size": 31.3}, "HSE06 against r²SCAN": {"on_each_member's_sign": {"agree": 4, "disagree": 0}, "on_each_pair's_order": {"agree": 6, "disagree": 0}, "mean_difference": 0.0015, "mean_absolute_difference_as_percent_of_the_mean_size": 24.8, "mean_absolute_difference_in_changes_between_members_as_percent_of_their_mean_size": 36.7}, "r²SCAN with spin–orbit coupling against r²SCAN": {"on_each_member's_sign": {"agree": 4, "disagree": 0}, "on_each_pair's_order": {"agree": 4, "disagree": 2}, "mean_difference": -0.233, "mean_absolute_difference_as_percent_of_the_mean_size": 41.5, "mean_absolute_difference_in_changes_between_members_as_percent_of_their_mean_size": 75.8}}}, {"quantity": "the mean weak-field Hall coefficient at 295 K, for the phonons' own scattering, in 1e-10 m³/C", "methods_and_checks": ["Plane-wave PAW DFT, on perfect crystals at zero pressure, some of which may really be disordered, or stable only at another pressure or temperature. The main method is r²SCAN. The linearised Boltzmann equation was solved at 295 K, at each functional's own 0 K lattice and without spin–orbit coupling, with harmonic phonons and their couplings from density-functional perturbation theory. It leaves out thermal expansion, anharmonicity, defects and all other scattering. The mean is a third of the Hall tensor's trace, and is negative for electrons. Our Hall coefficients missed their lab check, which was fixed beforehand for equal paths. In 15 nonmagnetic compounds at room temperature, two of them silicides and none an aluminide, the main method's differed from the measured ones by a median 59%, with one sign wrong, and 5 of 14 elements' signs were wrong too. For equal times the compounds' differed by 57%, with no sign wrong. With the phonons' own scattering they differed by 39%, with no sign wrong, in the 14 that gave a value. Most of the measurements are of films or were read off figures, and three doubtful ones were left out. Other studies of three of our worst misses, which we looked for only afterwards, differ from those used by up to tenfold and lie nearer to ours, so these figures may overstate our errors up to twofold."], "members": [{"member": "SrMg (Pm-3m)", "r²SCAN": 1.85, "PBEsol": 3.03, "RPBE": 2.25}, {"member": "SrCd (Pm-3m)", "r²SCAN": 0.696, "PBEsol": 1.14, "RPBE": 1.21}, {"member": "SrHg (Pm-3m)", "note": "In r²SCAN the program puts the Hall tensor's numerical error at over 5%.", "r²SCAN": 0.083, "PBEsol": 0.303, "RPBE": 0.836}, {"member": "SrTl (Pm-3m)", "note": "In RPBE the program puts the Hall tensor's numerical error at over 5%. In r²SCAN and PBEsol the program warned that its phonons hadn't converged with their meshes.", "r²SCAN": 1.24, "PBEsol": 1.39, "RPBE": 0.186}], "agreement": {"margin": 0.05, "all methods": {"on_each_member's_sign": {"agree": 4, "disagree": 0}, "on_each_pair's_order": {"agree": 4, "disagree": 2}}, "PBEsol against r²SCAN": {"on_each_member's_sign": {"agree": 4, "disagree": 0}, "on_each_pair's_order": {"agree": 6, "disagree": 0}, "mean_difference": 0.498, "mean_absolute_difference_as_percent_of_the_mean_size": 51.5, "mean_absolute_difference_in_changes_between_members_as_percent_of_their_mean_size": 56.7}, "RPBE against r²SCAN": {"on_each_member's_sign": {"agree": 4, "disagree": 0}, "on_each_pair's_order": {"agree": 4, "disagree": 2}, "mean_difference": 0.153, "mean_absolute_difference_as_percent_of_the_mean_size": 70.3, "mean_absolute_difference_in_changes_between_members_as_percent_of_their_mean_size": 94.7}}}, {"quantity": "the transverse magnetoresistance at 295 K, in 10 T and for a path of 10 nm, in %", "methods_and_checks": ["Plane-wave PAW DFT, on perfect crystals at zero pressure, some of which may really be disordered, or stable only at another pressure or temperature. The main method is r²SCAN. Every method takes the main one's 0 K lattice. The transport is semiclassical, and the scattering isn't calculated: all states are assumed to have equal paths. It's a mean over three axes at right angles, and has no lab check."], "members": [{"member": "SrMg (Pm-3m)", "r²SCAN": 1.8, "PBEsol": 1.9, "LAK": 1.8, "HSE06": 1.8, "r²SCAN with spin–orbit coupling": 1.8}, {"member": "SrCd (Pm-3m)", "r²SCAN": 1.5, "PBEsol": 1.5, "LAK": 1.5, "HSE06": 1.5, "r²SCAN with spin–orbit coupling": 1.3}, {"member": "SrHg (Pm-3m)", "r²SCAN": 1.3, "PBEsol": 1.3, "LAK": 1.3, "HSE06": 1.3, "r²SCAN with spin–orbit coupling": 0.86}, {"member": "SrTl (Pm-3m)", "r²SCAN": 1.2, "PBEsol": 1.3, "LAK": 1.1, "HSE06": 1.4, "r²SCAN with spin–orbit coupling": 0.64}], "agreement": {"margin": 0.01, "all methods": {"on_each_member's_sign": {"agree": 4, "disagree": 0}, "on_each_pair's_order": {"agree": 5, "disagree": 1}}, "PBEsol against r²SCAN": {"on_each_member's_sign": {"agree": 4, "disagree": 0}, "on_each_pair's_order": {"agree": 5, "disagree": 0, "too_close_to_tell": 1}, "mean_difference": 0.05, "mean_absolute_difference_as_percent_of_the_mean_size": 3.4, "mean_absolute_difference_in_changes_between_members_as_percent_of_their_mean_size": 20.0}, "LAK against r²SCAN": {"on_each_member's_sign": {"agree": 4, "disagree": 0}, "on_each_pair's_order": {"agree": 6, "disagree": 0}, "mean_difference": -0.025, "mean_absolute_difference_as_percent_of_the_mean_size": 1.7, "mean_absolute_difference_in_changes_between_members_as_percent_of_their_mean_size": 15.0}, "HSE06 against r²SCAN": {"on_each_member's_sign": {"agree": 4, "disagree": 0}, "on_each_pair's_order": {"agree": 5, "disagree": 1}, "mean_difference": 0.05, "mean_absolute_difference_as_percent_of_the_mean_size": 3.4, "mean_absolute_difference_in_changes_between_members_as_percent_of_their_mean_size": 30.0}, "r²SCAN with spin–orbit coupling against r²SCAN": {"on_each_member's_sign": {"agree": 4, "disagree": 0}, "on_each_pair's_order": {"agree": 6, "disagree": 0}, "mean_difference": -0.3, "mean_absolute_difference_as_percent_of_the_mean_size": 20.7, "mean_absolute_difference_in_changes_between_members_as_percent_of_their_mean_size": 96.0}}}]}